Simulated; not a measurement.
{"formula": "MgRh2Se4", "space_group": "Fd-3m", "property": "electric field gradients and quadrupole couplings", "method": {"name": "r²SCAN", "program": "dft", "known_error": "In our tests on 74 crystals, 83 quadrupole couplings of various elements lay typically 10% from the measured ones, and within 25% four times in five, though small ones can be far off."}, "notes": ["The gradients are for atoms at rest. Vzz is the tensor's principal value of largest size."], "values": {"sites": {"Mg": {"Vzz_1e21_V_per_m2": 0.0}, "Rh": {"Vzz_1e21_V_per_m2": -3.52, "asymmetry": 0.0, "Vzz_axis": "along ⟨111⟩"}, "Se": {"Vzz_1e21_V_per_m2": -3.45, "asymmetry": 0.0}}}, "structure": {"origin_choice": 2, "cell": {"a": 10.62}, "sites": [["Mg", "8a", 0.125, 0.125, 0.125], ["Rh", "16d", 0.5, 0.5, 0.5], ["Se", "32e", 0.2653, 0.2653, 0.2653]], "relaxed_in": "r²SCAN", "starting_structure": "a calculated one from the Alexandria database"}, "ground_state": {"method": "r²SCAN", "program": "dft", "energy_above_hull_meV_per_atom": 32, "magnetic_order": "none"}, "notes_on_the_results": {"notes": ["Among the atoms of Rh, Vzz lies along 4 different directions.", "By Löwdin's projections, Rh's d orbitals hold 8.12 electrons, and dxy + dx²−y² − (dxz + dyz)/2 − dz² is +0.02, with z along the axis of Vzz. These counts move charge from anions to cations, so they compare only between sites with like neighbours, and to about 0.03 electron. A positive imbalance makes Vzz more positive, but uneven p orbitals, which aren't counted, often outweigh it.", "The remaining notes are on the crystal's structure and ground state.", "At its size, the gap in r²SCAN is typically 20 to 40% too narrow, by our tests, and can be under half the real one."]}, "run_times": {"this_property": ["r²SCAN single point with electric field gradients (14 atoms, 5×5×5 k-mesh): 10 s on 4 vCPUs (AMD EPYC).", "r²SCAN single point (14 atoms, 5×5×5 k-mesh): 13 s on 4 vCPUs (AMD EPYC).", "Together these used 92 vCPU-seconds."]}}